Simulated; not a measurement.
{"formula": "CoCrGeO6", "space_group": "P4_2nm", "property": "plasma frequency and Fermi velocity", "method": {"name": "r²SCAN+U (U = 2.3 eV on Co and 1 eV on Cr)", "program": "The DFT code and BoltzTraP2 26.3.1", "known_error": "In our tests on 28 metals, its plasma frequencies missed the measured ones by 13% in the median and were mostly too high, most of all in the magnets Fe and FeSn, at 1.7 and 2.6 times the measured."}, "notes": ["BoltzTraP2 interpolated the bands from 2024 irreducible k-points. The sums over the Fermi surface are at 300 K, without spin–orbit coupling. The plasma frequency is Drude's, unscreened. All electrons are taken to have one mean free path λ, which isn't calculated. Correlations that make electrons heavier are left out.", "These figures depend on the U, and this method can leave a real Mott insulator metallic.", "These are the figures of the magnetic order that is given, and can change much with that order.", "The remaining notes are on the crystal's structure and ground state.", "r²SCAN+U can choose the wrong magnetic order, or give one to a crystal that really has none."], "caution": "Some of these results are doubtful; see the notes after them.", "values": {"plasma_frequency_eV": 0.52, "rms_fermi_velocity_1e5_m_per_s": 1.22, "resistivity_times_mean_free_path_1e-16_ohm_m2": 234, "lowest_plasma_frequency_eV": 0.34, "highest_plasma_frequency_eV": 0.59, "resistivity_times_mean_free_path_along_best_axis_1e-16_ohm_m2": 182, "resistivity_times_mean_free_path_along_worst_axis_1e-16_ohm_m2": 544, "spin_polarisation_of_current_percent": 100}, "structure": {"cell": {"a": 4.359, "c": 8.63}, "sites": [["Co", "2a", 0, 0, 0], ["Cr", "2a", 0, 0, 0.3333], ["Ge", "2a", 0, 0, 0.6678], ["O", "4c", 0.1963, 0.1963, 0.8333], ["O", "4c", 0.1952, 0.1952, 0.1676], ["O", "4c", 0.1964, 0.1964, 0.5002]], "relaxed_in": "r²SCAN+U (U = 2.3 eV on Co and 1 eV on Cr)", "starting_structure": "a calculated one from the Alexandria database"}, "ground_state": {"method": "r²SCAN+U", "program": "dft", "energy_above_hull_meV_per_atom": 98, "magnetic_order": "ferromagnetic"}, "notes_on_the_results": {"notes": ["The plasma frequency is 0.59 eV in the ab plane and 0.34 along c, with a root mean square of 0.52.", "The resistivity times λ is 182 × 10⁻¹⁶ Ω m² in the ab plane and 544 along c, with a harmonic mean of 234.", "The mean plasma frequency is 0.52 eV for the majority spin and 0.00 eV for the minority spin, which add in squares. In these sums the two spins have 0.06 and 0.00 states per eV and atom. With one relaxation time, the current's spin polarisation is 100%, in favour of the majority spin.", "In this method it has few carriers, whose number rests on a slight overlap of the bands, so these figures are only rough.", "The remaining notes are on the crystal's structure and ground state.", "The crystal comes out as a metal with its U, which suits insulators: a U favours moments, and an order of charges or orbitals that would open a gap can be missed."]}, "run_times": {"this_property": ["r²SCAN+U single point with band energies, 13 runs (18 atoms, 512 k-points, spin-polarised): from 34 s (bands at 56 k-points) to 99 s (bands at 506 k-points) on 16 vCPUs (AMD EPYC), summing to 15 min.", "BoltzTraP2, band interpolation and Boltzmann transport, 5 runs (18 atoms, 7 bands): from 5 s (56 irreducible k-points) to 41 s (2,024 irreducible k-points) on 4 vCPUs (AMD EPYC), summing to 67 s.", "Together these used 4.2 vCPU-hours."]}}